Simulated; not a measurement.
{"formula": "Na2Zn(SeO4)2·2H2O", "space_group": "P-1", "property": "dielectric response", "method": {"name": "r²SCAN perturbation theory, at 0 K", "program": "dft"}, "notes": ["Harmonic stretches of bonds to H lie several per cent above the real ones.", "Any group that turns in the real crystal, and would add to the static permittivity, is held here in one orientation.", "The indices and the reflectance, at normal incidence, hold well below the gap and above the vibrations, and the polarisability is by Clausius and Mossotti's relation. A single permittivity is a mean over directions, and the single index and the reflectance follow from the mean electronic permittivity. The principal indices are listed lowest first, and the birefringence is their spread.", "Tensors have x along a and y in the plane of a and b, and a Born tensor is that of the atom at its site's listed position, with a row for each direction of the field. An element's sites are numbered in the structure's order.", "The listed frequencies are harmonic, at Γ and transverse, with each degenerate set given once. Stability away from Γ wasn't calculated.", "The remaining notes are on the crystal's structure and ground state.", "The gap in r²SCAN is typically 20 to 30% too narrow, by our tests."], "structure": {"cell": {"a": 5.543, "b": 5.935, "c": 7.137, "alpha": 108.23, "beta": 98.67, "gamma": 107.84}, "sites": [["Na", "2i", 0.3435, 0.7195, 0.25], ["Zn", "1a", 0, 0, 0], ["H", "2i", 0.0805, 0.1536, 0.7026], ["H", "2i", 0.1407, 0.124, 0.3893], ["Se", "2i", 0.3291, 0.6639, 0.7597], ["O", "2i", 0.0713, 0.9599, 0.271], ["O", "2i", 0.0819, 0.6595, 0.8664], ["O", "2i", 0.2847, 0.3635, 0.6277], ["O", "2i", 0.3486, 0.8297, 0.6155], ["O", "2i", 0.3994, 0.229, 0.0509]], "relaxed_in": "r²SCAN", "starting_structure": "a measured one from the Crystallography Open Database"}, "values": {"static_permittivity": 7.83, "electronic_permittivity": 2.71, "ionic_permittivity": 5.12, "refractive_index": 1.64, "principal_refractive_indices": [1.616, 1.646, 1.672], "birefringence": 0.056, "reflectance_below_the_gap": 0.059, "electronic_polarisability_Å3_per_formula_unit": 17.7, "static_permittivity_tensor": [[7.72, -0.5, -0.62], [-0.5, 8.18, 0.7], [-0.62, 0.7, 7.58]], "electronic_permittivity_tensor": [[2.72, 0.03, 0.01], [0.03, 2.7, 0.09], [0.01, 0.09, 2.7]], "born_charges_e": [{"site": "Na", "mean": 1.16, "tensor": [[1.13, 0.02, -0.01], [0, 1.23, -0.1], [-0.09, -0.12, 1.13]]}, {"site": "Zn", "mean": 2.42, "tensor": [[2.95, -0.11, -0.26], [0.08, 2.02, 0.01], [0.17, 0.39, 2.3]]}, {"site": "H1", "mean": 0.72, "tensor": [[0.53, 0.27, 0.02], [0.52, 1.3, -0.22], [0.03, -0.12, 0.33]]}, {"site": "H2", "mean": 0.71, "tensor": [[0.4, -0.03, 0.04], [0, 0.65, 0.51], [0.07, 0.52, 1.08]]}, {"site": "Se", "mean": 3.24, "tensor": [[3.33, 0.13, 0.24], [-0.2, 3.15, 0.48], [-0.1, 0.2, 3.24]]}, {"site": "O1", "mean": -1.28, "tensor": [[-0.98, -0.11, -0.05], [-0.31, -1.52, -0.01], [-0.09, -0.13, -1.36]]}, {"site": "O2", "mean": -1.47, "tensor": [[-2.04, -0.04, 0.48], [0.09, -1.14, -0.12], [0.42, -0.1, -1.23]]}, {"site": "O3", "mean": -1.56, "tensor": [[-1.07, 0.01, 0.07], [0.08, -2.09, -0.58], [0.19, -0.61, -1.53]]}, {"site": "O4", "mean": -1.26, "tensor": [[-0.98, -0.03, -0.05], [0.02, -1.49, 0.3], [0.03, 0.35, -1.32]]}, {"site": "O5", "mean": -1.47, "tensor": [[-1.8, -0.18, -0.62], [-0.23, -1.1, -0.26], [-0.54, -0.18, -1.5]]}], "infrared_active_frequencies_cm-1": [86, 113, 125, 134, 146, 160, 181, 195, 233, 268, 285, 336, 364, 405, 408, 421, 458, 665, 794, 812, 821, 845, 907, 929, 1637, 3258, 3379], "permittivity_that_each_adds": [0.37, 0.21, 0.98, 0.35, 0.65, 0.87, 0.09, 0.1, 0.08, 0.13, 0.14, 0.04, 0.05, 0.14, 0.16, 0.12, 0.02, 0.05, 0.22, 0.07, 0.15, 0.03, 0.0, 0.03, 0.01, 0.03, 0.03], "other_optical_frequencies_cm-1": [83, 84, 101, 133, 137, 155, 156, 196, 217, 254, 272, 343, 347, 378, 428, 433, 446, 663, 772, 809, 832, 846, 857, 916, 1712, 3244, 3366], "highest_polar_longitudinal_frequency_cm-1": 3444}, "ground_state": {"method": "r²SCAN", "program": "dft", "energy_above_hull_meV_per_atom": 0, "magnetic_order": "none"}, "notes_on_the_results": {"notes": ["Of the 5.12 that the ions add to the mean permittivity, 0.98 comes from the vibration at 125 cm⁻¹ (kinetic energy 35% Na, 35% O and 25% Zn), 0.87 from that at 160 cm⁻¹ (42% Na, 24% O, 23% Zn and 10% Se) and 0.65 from that at 146 cm⁻¹ (38% Zn, 26% O, 17% Na and 17% Se). The lowest vibration that adds 0.1 or more is at 86 cm⁻¹ (45% O, 33% Na and 20% Zn), and adds 0.37. The polar vibrations' mean frequency, weighted by what each adds and taken over inverse squares, is 150 cm⁻¹.", "The lowest optical vibration's kinetic energy is 44% Se, 44% O and 11% Na, and the highest one's 93% H.", "The structure's symmetry forbids piezoelectricity."], "on_the_method": {"known_error": "In our tests against measurements, in r²SCAN, electronic permittivities of main-group and closed-shell compounds were typically 4% too high (65 crystals), and static ones under 20 were 4% off (85, mostly measured at room temperature), but no tested crystal was molecular or hydrogen-bonded."}}, "run_times": {"this_property": ["r²SCAN DFPT Γ-point phonons, permittivity and Born charges with their ground state (19 atoms, 48 k-points, further k-points of its own for the field's response): 42 s on 16 vCPUs (AMD EPYC)."]}}